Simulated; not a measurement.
{"formula": "RbIrS2", "space_group": "R3m", "property": "refractive index and optical absorption", "method": {"name": "r²SCAN by independent particles, moved to HSE06's gap, without excitons, local fields, phonons or spin–orbit coupling", "program": "dft", "known_error": "In our tests on 54 crystals with direct gaps over 1.2 eV, it missed the refractive index measured below the gap by 3% on average, while Abbe numbers were about a quarter too high, and absorption near the edge was often only half the measured."}, "notes": ["If p, d or f levels of Ir form a band edge, spin–orbit coupling mixes them, which can brighten a weak or forbidden transition, though not one that parity forbids.", "The onsets share the error of HSE06's gap. In our tests on nine compounds of Pd, Pt or Ir without moments, none an oxide, fluoride or chloride, HSE06 missed the measured gap by 0.3 eV on average, either way.", "Coordinates of k are in the reciprocal axes of the conventional cell.", "The remaining notes are on the crystal's structure and ground state.", "The gap in r²SCAN is typically 20 to 30% too narrow, by our tests."], "values": {"refractive_index_at_long_wavelengths": 2.71, "electronic_permittivity": 7.36, "refractive_index_at_589_nm": 2.98, "refractive_index_at_589_nm_by_polarisation": {"across c": 3.18, "along c": 2.54}, "birefringence_at_long_wavelengths": 0.482, "birefringence_at_589_nm": 0.641, "abbe_number": null, "onset_of_direct_absorption_at_1_per_μm_eV": 2.47, "onset_above_band_gap_eV": 0.15, "onset_of_direct_absorption_at_10_per_μm_eV": 2.93, "direct_absorption_at_589_nm_per_μm": 0, "efficiency_of_an_ideal_solar_cell_0.5_μm_thick_by_direct_absorption_percent": 11.9}, "structure": {"cell": {"a": 3.715, "c": 21.324}, "sites": [["Rb", "3a", 0, 0, 0], ["Ir", "3a", 0, 0, 0.1699], ["S", "3a", 0, 0, 0.555], ["S", "3a", 0, 0, 0.7836]], "relaxed_in": "r²SCAN", "starting_structure": "a calculated one from the Alexandria database"}, "ground_state": {"method": "r²SCAN", "program": "dft", "energy_above_hull_meV_per_atom": 6, "magnetic_order": "none"}, "notes_on_the_results": {"notes": ["Every transition is moved up by 0.80 eV, which makes the least direct gap 2.45 eV, as in HSE06. The band gap in HSE06 is 2.32 eV, and without phonons nothing is absorbed between the two.", "The transition across r²SCAN's least direct gap, at a point near k = (0, 0.22, 1), is weak: its Kane energy 2|p|²/m is 0.28 eV, as a mean over polarisations (0.21 across c and 0.42 along c). The first transition at that point whose mean Kane energy is 1 eV or more lies 1.10 eV higher.", "The polarisations' onsets lie close together: their spread, from where one reaches 1 per μm to where all do, is 0.03 eV.", "Up to 9 eV, the mean ε₂, smoothed by 0.1 eV, has peaks of 9.6 at 4.6 eV, 6.9 at 5.6 eV, 7.9 at 6.9 eV and 8.2 at 8.3 eV.", "The mean index rises by 0.3450 from 656 to 486 nm, for an Abbe number of 5.8, which doesn't count, since the crystal absorbs at or near those wavelengths.", "Sunlight (AM1.5G) offers 8.7 mA/cm² above the band gap of 2.32 eV, of which a film 500 nm thick on a mirror, with no reflection at its front, absorbs 6.4 by direct transitions. With only the radiative loss of a perfect absorber with that gap, a film's efficiency would be 11.9%.", "The remaining notes are on the crystal's structure and ground state.", "The crystal lies 6 meV per atom above another structure of this formula, one from OQMD in space group R-3m."]}, "run_times": {"this_property": ["HSE06 single point with band energies (4 atoms, 108 k-points, bands at 7 k-points): 16 s on 16 vCPUs (Intel Xeon).", "r²SCAN single point with independent-particle optics (4 atoms, 242 k-points, 121-point k-mesh for the optics, 41 bands, k·p interpolation between the k-points): 21 s on 4 vCPUs (Intel Xeon).", "r²SCAN single point with independent-particle optics (4 atoms, 242 k-points, 1 k-point for the optics, 13 empty bands): 10 s on 4 vCPUs (Intel Xeon).", "Together these used 6.3 vCPU-minutes."]}}